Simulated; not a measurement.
{"material": "amorphous SiO₂/largely crystalline HfO₂ with an oxide layer of Mg, at 10.9×10¹⁴ cations/cm²", "family": "thinner and thicker dipole layers between amorphous silica and largely crystalline hafnia", "design": {"dopant": "Mg", "codopant": null, "share": 50, "cations": 12}, "added_cations_1e14_per_cm2": {"Mg": 10.88}, "method": "Learned potentials made this structure. NEP89 quenched the two films, and PET-MAD relaxed them, and then, with every mass set to 25 u, melted the middle of the stack at 5000 K, held it at 3200 K for 4.5 ps, cooled it to 1400 K in 9 ps and then to 100 K, and relaxed it. r²SCAN at 500 eV (PAW, Γ point, dipole correction) then relaxed it for up to 12 steps, towards 0.12 eV/Å. Atoms tagged 0 stayed where the potentials put them, and those tagged 2 moved as one body. The undoped stacks' and crystalline oxides' values were calculated beforehand in the DFT code, with the same PAW files. A threshold shift is the vacuum step of a blank, which is the same stack with a layer of HfO₂, less this stack's. The blank's layer has as many cations as this one. What HSE06 adds to the blank is taken from a blank with eight. No cell was tested for whether bonds still join the silica to the hafnia.", "check_against_measurements": "At this dose the method failed its check. With La, Al and Y, mean shifts from the blank were 0.37 V off, where predicting no shift gives 0.29, though the three came out in the measured order. From the stack with no layer, which wasn't the check's zero, they were 0.20 V off. The measured values were interpolated or scaled from other doses, and the other elements and quantities are unchecked at this one. Measured with Mg alone, in other stacks: −0.2 V (Ritzenthaler et al., ICICDT 2015) and −0.5 V (Sato et al., VLSI Symposium 2008), both at unknown doses.", "limits": "There is no silicon channel, gate metal or fixed charge, and the layer was put at the interface by hand. The potentials have no explicit long-range electrostatics. PET-MAD's energies favour large dipoles more than r²SCAN's do, so it probably exaggerates differences between layers. The slab's free faces can set its gap. The melt's height is fixed by an assumed volume for each oxide, which the added thickness mostly repeats.", "note": "This is one small glass. Its step scatters from glass to glass by 0.6 to 1.2 V, depending on the layer, so only the mean of many is a prediction. A state's shares are as the DFT code divides it among the atoms, and another division would give other shares.", "zero_of_the_shifts": "The blank only adds HfO₂ to HfO₂, which should shift nothing, yet its vacuum step lies 0.41 ± 0.05 V from that of the stack with no layer, for an unknown cause. So the zero of these shifts is unsure by about that much, and those from the blank were mostly more negative than the measured ones.", "threshold_shift_of_all_cells_V": {"mean": -0.498, "standard_error": 0.091, "cells": 128, "mean_from_the_stack_with_no_layer": -0.088}, "r2SCAN": {"vacuum_step_hafnia_less_silica_eV": 0.831, "slab_gap_eV": 3.187, "highest_filled_state_shares": {"O": 0.95, "Si": 0.0, "Hf": 0.03, "Mg": 0.02}, "lowest_empty_state_shares": {"O": 0.66, "Si": 0.22, "Hf": 0.0, "Mg": 0.12}, "threshold_shift_V": -2.769, "largest_force_left_eV_per_angstrom": 0.38, "dopants": {"Mg": {"effective_coordination_number": 3.76, "oxygen_bond_angstrom": 2.007, "share_of_its_oxygens_on_Si": 0.68, "share_of_its_oxygens_on_Hf": 0.32}}, "Si_O_Si_bridges": 40, "oxygens_on_one_Si": 17, "O_O_bonds": 0}, "structure_from_the_learned_potentials": {"cell_angstrom": [10.5, 10.5, 29.0], "elements": "O O Si O O O O Si O O O Si O O O Si O Si Si O O O O O O O Si O Si Si O O O Si O O Si O Si O Si O O O O Si O O Si O Si O O O O Si O O Si O O Si Si O O Si Si O Si Si O O O Hf O Hf O Hf Hf Hf Hf Hf O O O O O Hf O O O O O O O Hf O Hf O Hf O Hf O O Hf O Hf O Hf O O O Hf O O O O Hf O O O O O Hf O Hf Hf O O O Hf O Hf O O O O Hf O Hf O O O O O O O O O Mg Mg Mg Mg Mg O O O Mg Mg O O Mg Mg O Mg Mg Mg O", "tags": "011101100111100111110100110110010101000001100110000011000111101100001101111222121222221211121211222122211122121111222122121211211211111122222121111111111111111111111111", "positions_angstrom": [[8.967, 6.445, 8.368], [9.19, 9.245, 12.111], [9.508, 4.789, 11.977], [5.068, 6.618, 10.065], [9.405, 0.626, 8.255], [7.968, 4.693, 12.532], [9.153, 4.426, 10.362], [9.169, 3.607, 6.5], [5.308, 5.463, 5.541], [2.022, 0.564, 14.973], [6.67, 10.432, 13.954], [8.972, 7.564, 12.054], [3.485, 8.018, 11.82], [7.286, 8.563, 8.132], [1.901, 3.538, 7.781], [0.03, 10.235, 12.117], [8.075, 0.541, 10.418], [1.976, 4.269, 9.195], [9.389, 10.44, 9.686], [2.809, 9.673, 9.99], [4.008, 9.13, 7.621], [3.632, 4.685, 9.348], [6.119, 5.39, 7.973], [0.86, 5.498, 9.042], [3.881, 2.461, 11.234], [6.379, 5.179, 14.588], [3.455, 10.267, 8.617], [10.499, 3.764, 12.652], [2.675, 9.391, 11.593], [6.698, 5.622, 6.422], [3.082, 10.198, 5.459], [0.158, 0.39, 10.594], [2.336, 0.606, 7.793], [5.874, 1.213, 13.399], [7.866, 4.524, 6.074], [10.09, 5.688, 15.602], [9.377, 0.523, 6.628], [7.292, 7.122, 6.066], [1.704, 3.716, 6.179], [3.676, 7.601, 5.326], [1.979, 0.696, 6.198], [1.169, 9.076, 12.128], [5.95, 7.789, 12.446], [3.804, 6.419, 7.505], [4.608, 0.813, 9.139], [2.939, 1.175, 13.868], [8.488, 7.369, 13.554], [8.884, 2.026, 6.175], [8.414, 7.812, 9.043], [9.402, 3.874, 8.085], [4.685, 5.792, 8.697], [0.396, 0.261, 6.05], [1.491, 3.365, 10.335], [2.423, 2.713, 13.545], [2.661, 4.949, 5.616], [9.754, 5.168, 8.99], [0.123, 4.007, 5.817], [10.028, 6.347, 11.79], [7.364, 4.052, 13.937], [4.366, 5.517, 12.304], [8.002, 7.541, 10.649], [7.172, 8.71, 6.498], [9.339, 4.367, 16.24], [6.127, 2.841, 10.142], [8.358, 9.813, 6.129], [4.127, 9.036, 6.005], [3.829, 6.07, 5.923], [2.122, 2.226, 5.622], [4.745, 7.002, 11.701], [5.038, 1.646, 10.508], [5.762, 9.239, 5.832], [9.608, 8.872, 9.278], [9.005, 9.69, 18.064], [7.172, 3.074, 18.32], [2.162, 1.887, 18.008], [3.838, 9.336, 22.14], [0.336, 5.455, 23.62], [2.085, 1.5, 23.243], [3.819, 8.327, 18.1], [7.334, 4.092, 22.15], [5.536, 5.797, 19.526], [2.086, 6.752, 23.248], [9.076, 5.502, 21.668], [7.338, 7.9, 23.674], [9.074, 0.252, 21.656], [0.336, 7.898, 23.67], [3.871, 9.559, 19.87], [0.336, 4.089, 22.145], [7.256, 9.544, 19.966], [8.682, 3.553, 14.729], [9.0, 2.134, 18.161], [5.589, 8.222, 21.859], [7.239, 1.577, 19.819], [2.085, 5.501, 21.664], [0.326, 6.911, 19.715], [0.258, 8.414, 18.189], [7.333, 2.647, 23.672], [7.335, 9.338, 22.14], [9.082, 2.976, 21.856], [9.14, 5.804, 19.485], [9.085, 8.222, 21.856], [0.335, 9.337, 22.141], [7.33, 0.205, 23.614], [0.384, 4.326, 20.048], [7.342, 8.314, 18.15], [0.353, 9.596, 19.976], [9.082, 1.501, 23.242], [5.584, 2.975, 21.858], [2.076, 0.446, 19.538], [5.587, 5.504, 21.666], [5.49, 7.022, 17.793], [7.748, 4.293, 16.813], [0.43, 3.029, 18.329], [5.721, 0.724, 11.764], [3.837, 0.202, 23.613], [2.087, 2.972, 21.853], [0.336, 2.645, 23.665], [9.028, 0.548, 19.547], [5.583, 0.252, 21.654], [3.836, 7.897, 23.67], [7.365, 4.351, 19.89], [2.086, 8.222, 21.856], [9.063, 7.184, 17.852], [5.587, 6.751, 23.252], [7.306, 6.865, 19.631], [3.789, 3.032, 18.49], [5.584, 1.498, 23.243], [2.075, 7.066, 17.831], [5.349, 4.42, 18.004], [0.328, 0.204, 23.613], [5.585, 0.424, 19.508], [7.184, 8.111, 15.929], [2.059, 5.786, 19.555], [6.512, 2.716, 13.43], [3.843, 1.594, 19.891], [0.351, 1.568, 19.77], [7.333, 5.455, 23.63], [9.085, 6.752, 23.252], [3.833, 2.644, 23.672], [3.836, 4.089, 22.147], [2.083, 0.25, 21.66], [3.812, 4.338, 20.052], [3.836, 5.454, 23.622], [3.902, 8.783, 16.105], [5.704, 9.671, 17.853], [2.136, 4.414, 18.036], [2.049, 9.638, 17.975], [5.491, 1.917, 17.957], [9.79, 4.717, 17.921], [3.486, 4.445, 13.83], [9.255, 7.494, 15.616], [5.717, 9.541, 15.793], [6.725, 7.123, 14.195], [0.006, 2.55, 14.355], [3.814, 6.872, 19.717], [3.442, 5.241, 15.527], [4.522, 1.301, 14.279], [1.342, 2.437, 11.897], [8.019, 2.547, 10.065], [3.015, 0.227, 12.467], [0.084, 1.027, 13.028], [5.255, 5.485, 16.335], [4.732, 4.141, 10.976], [0.344, 8.5, 16.158], [1.699, 5.624, 16.4], [2.03, 9.464, 15.944], [7.044, 9.66, 12.071], [0.09, 3.2, 16.218]]}, "structure_after_r2SCAN": {"cell_angstrom": [10.5, 10.5, 29.0], "elements": "O O Si O O O O Si O O O Si O O O Si O Si Si O O O O O O O Si O Si Si O O O Si O O Si O Si O Si O O O O Si O O Si O Si O O O O Si O O Si O O Si Si O O Si Si O Si Si O O O Hf O Hf O Hf Hf Hf Hf Hf O O O O O Hf O O O O O O O Hf O Hf O Hf O Hf O O Hf O Hf O Hf O O O Hf O O O O Hf O O O O O Hf O Hf Hf O O O Hf O Hf O O O O Hf O Hf O O O O O O O O O Mg Mg Mg Mg Mg O O O Mg Mg O O Mg Mg O Mg Mg Mg O", "tags": "011101100111100111110100110110010101000001100110000011000111101100001101111222121222221211121211222122211122121111222122121211211211111122222121111111111111111111111111", "positions_angstrom": [[8.967, 6.445, 8.368], [9.088, 9.066, 12.094], [9.522, 4.627, 11.963], [5.029, 6.529, 10.096], [9.405, 0.626, 8.255], [7.953, 4.275, 12.416], [9.158, 4.487, 10.353], [9.169, 3.607, 6.5], [5.308, 5.463, 5.541], [2.371, 0.02, 15.033], [6.203, 10.086, 14.116], [8.881, 7.402, 12.01], [3.258, 7.662, 11.667], [7.286, 8.563, 8.132], [1.901, 3.538, 7.781], [-0.052, 9.997, 12.101], [8.182, 0.807, 10.525], [1.969, 4.285, 9.181], [9.346, 10.581, 9.734], [2.812, 9.57, 9.94], [4.008, 9.13, 7.621], [3.624, 4.651, 9.247], [6.119, 5.39, 7.973], [0.86, 5.498, 9.042], [3.783, 2.126, 11.341], [6.3, 4.605, 14.462], [3.455, 10.267, 8.617], [10.434, 3.448, 12.457], [2.587, 9.109, 11.493], [6.698, 5.622, 6.422], [3.082, 10.198, 5.459], [0.183, 0.365, 10.667], [2.336, 0.606, 7.793], [5.737, 0.918, 13.339], [7.866, 4.524, 6.074], [9.909, 5.174, 15.449], [9.377, 0.523, 6.628], [7.292, 7.122, 6.066], [1.704, 3.716, 6.179], [3.676, 7.601, 5.326], [1.979, 0.696, 6.198], [1.054, 8.824, 11.938], [5.634, 7.395, 12.608], [3.804, 6.419, 7.505], [4.608, 0.813, 9.139], [2.86, 0.824, 13.804], [8.098, 7.258, 13.389], [8.884, 2.026, 6.175], [8.414, 7.812, 9.043], [9.402, 3.874, 8.085], [4.685, 5.792, 8.697], [0.396, 0.261, 6.05], [1.67, 3.42, 10.415], [2.079, 2.234, 13.486], [2.661, 4.949, 5.616], [9.754, 5.168, 8.99], [0.123, 4.007, 5.817], [9.989, 6.203, 12.019], [7.382, 3.575, 13.846], [4.16, 5.158, 12.225], [7.972, 7.352, 10.601], [7.172, 8.71, 6.498], [9.264, 3.813, 16.132], [5.991, 2.726, 10.317], [8.358, 9.813, 6.129], [4.127, 9.036, 6.005], [3.829, 6.07, 5.923], [2.122, 2.226, 5.622], [4.521, 6.661, 11.711], [5.028, 1.426, 10.602], [5.762, 9.239, 5.832], [9.489, 8.956, 9.405], [8.884, 9.016, 17.898], [7.066, 2.353, 18.132], [2.03, 1.191, 17.862], [3.73, 8.592, 21.964], [0.229, 4.711, 23.443], [1.977, 0.756, 23.067], [3.697, 7.599, 17.984], [7.226, 3.348, 21.974], [5.433, 5.053, 19.369], [1.979, 6.008, 23.072], [8.968, 4.759, 21.492], [7.23, 7.156, 23.498], [8.966, -0.492, 21.48], [0.228, 7.154, 23.494], [3.755, 8.838, 19.732], [0.228, 3.345, 21.969], [7.149, 8.84, 19.804], [8.713, 3.078, 14.56], [8.918, 1.451, 17.967], [5.481, 7.478, 21.683], [7.135, 0.878, 19.624], [1.977, 4.758, 21.488], [0.217, 6.213, 19.567], [0.169, 7.728, 18.043], [7.226, 1.903, 23.496], [7.228, 8.594, 21.964], [8.975, 2.232, 21.68], [9.017, 5.137, 19.357], [8.977, 7.478, 21.68], [0.227, 8.593, 21.965], [7.222, -0.539, 23.438], [0.29, 3.612, 19.876], [7.22, 7.635, 18.054], [0.242, 8.892, 19.789], [8.974, 0.758, 23.066], [5.476, 2.232, 21.682], [1.965, -0.251, 19.384], [5.479, 4.76, 21.49], [5.394, 6.295, 17.643], [7.669, 3.594, 16.634], [0.321, 2.35, 18.186], [5.692, 0.35, 11.739], [3.73, -0.542, 23.437], [1.98, 2.229, 21.677], [0.228, 1.902, 23.489], [8.931, -0.141, 19.375], [5.475, -0.491, 21.478], [3.728, 7.153, 23.494], [7.255, 3.637, 19.692], [1.978, 7.479, 21.68], [8.94, 6.532, 17.706], [5.48, 6.007, 23.076], [7.185, 6.16, 19.499], [3.682, 2.308, 18.307], [5.476, 0.754, 23.067], [1.931, 6.362, 17.669], [5.254, 3.684, 17.826], [0.22, -0.539, 23.436], [5.466, -0.273, 19.367], [7.048, 7.55, 15.837], [1.938, 5.067, 19.4], [6.721, 2.207, 13.192], [3.738, 0.884, 19.716], [0.237, 0.871, 19.617], [7.225, 4.712, 23.454], [8.977, 6.009, 23.076], [3.725, 1.901, 23.496], [3.728, 3.345, 21.97], [1.975, -0.494, 21.484], [3.723, 3.606, 19.871], [3.728, 4.711, 23.446], [3.791, 8.011, 15.972], [5.54, 8.948, 17.759], [2.054, 3.719, 17.872], [1.977, 8.934, 17.836], [5.385, 1.181, 17.758], [9.692, 4.091, 17.784], [3.466, 3.713, 13.696], [9.11, 7.0, 15.566], [5.521, 8.929, 15.78], [6.499, 6.552, 14.213], [0.065, 2.27, 14.193], [3.702, 6.139, 19.538], [3.352, 4.561, 15.368], [4.389, 1.529, 13.987], [1.226, 2.124, 11.66], [7.781, 2.66, 10.885], [3.042, -0.175, 12.472], [0.024, 0.625, 13.172], [5.093, 4.807, 16.229], [4.411, 3.854, 10.85], [0.25, 7.947, 16.006], [1.61, 4.912, 16.255], [1.981, 8.841, 15.821], [6.776, 9.011, 12.557], [0.08, 2.715, 16.075]]}, "run_times": ["melt and quench of 2 cells with the learned potential PET-MAD, 64 runs (168 atoms): 2,048 to 5,435 s each on 4 vCPUs (AMD EPYC, Intel Xeon).", "r²SCAN relaxation, 128 runs (168 atoms): 111 to 1,016 s each on 16 vCPUs (AMD EPYC, Intel Xeon).", "HSE06 single point, 4 runs (168 atoms): 385 to 671 s each on 16 vCPUs (AMD EPYC, Intel Xeon)."]}